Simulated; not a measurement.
{"formula": "C14H10N4", "space_group": "P-1", "property": "band gap", "method": {"name": "HSE06, without phonons or spin–orbit coupling, but for the values that name the coupling", "program": "dft", "known_error": ""}, "notes": ["HSE06's band edges were sought on its k-mesh, at points where the ground state's bands lie at or near their edges, and where its own levels pointed to a narrower gap. So a place that symmetry doesn't fix is usually taken from those bands, and is only rough.", "Coordinates of k are in the reciprocal axes of the conventional cell."], "structure": {"cell": {"a": 6.31, "b": 6.607, "c": 7.002, "alpha": 109.9, "beta": 90.33, "gamma": 107.26}, "sites": [["C", "2i", 0.0034, 0.3003, 0.1001], ["C", "2i", 0.1643, 0.1599, 0.7496], ["C", "2i", 0.2297, 0.3158, 0.1123], ["C", "2i", 0.3113, 0.238, 0.9271], ["C", "2i", 0.3453, 0.6004, 0.4657], ["C", "2i", 0.3672, 0.4094, 0.3108], ["C", "2i", 0.4771, 0.6898, 0.6526], ["H", "2i", 0.0741, 0.6456, 0.7617], ["H", "2i", 0.2165, 0.0999, 0.5985], ["H", "2i", 0.2312, 0.6841, 0.4357], ["H", "2i", 0.4845, 0.2417, 0.9196], ["H", "2i", 0.4652, 0.8419, 0.7703], ["N", "2i", 0.0494, 0.8482, 0.251], ["N", "2i", 0.1307, 0.7799, 0.0733]], "relaxed_in": "r²SCAN+rVV10", "starting_structure": "a measured one from the Crystallography Open Database"}, "values": {"band_gap_eV": 3.46, "gap_type": "indirect", "valence_top_at": "near k = (0.39, 0.3, −0.12)", "conduction_bottom_at": "zone-boundary point k = (0, 0.5, 0)", "least_direct_gap_eV": 3.54, "least_direct_gap_at": "zone-boundary point k = (0, 0.5, 0)", "band_gap_with_spin_orbit_eV": 3.46}, "ground_state": {"method": "r²SCAN+rVV10", "program": "dft", "energy_above_hull_meV_per_atom": 289, "band_gap_eV": 2.45, "magnetic_order": "none"}, "notes_on_the_results": {"notes": ["Spin–orbit coupling doesn't change the gap in r²SCAN on this structure, and so is taken not to change HSE06's.", "The remaining notes are on the crystal's structure and ground state.", "Its volume ends 6% smaller than in the measured structure from which it began. The calculation leaves out thermal and zero-point expansion."]}, "run_times": {"this_property": ["HSE06 single point with band energies (28 atoms, 36 k-points, bands at 7 k-points): 17 s on 16 vCPUs (AMD EPYC).", "r²SCAN single point (28 atoms, 36 k-points): 6 s on 4 vCPUs (AMD EPYC).", "r²SCAN single point (28 atoms, 150 k-points): 8 s on 16 vCPUs (Intel Xeon).", "r²SCAN single point with band energies, 3 runs (28 atoms, 36 k-points): from 3 s (bands at 30 k-points) to 8 s (bands at 154 k-points) on 16 vCPUs (AMD EPYC), summing to 16 s.", "r²SCAN+SOC single point with band energies (28 atoms, 36 k-points, with a search for the band edges over many further k-points): 12 s on 16 vCPUs (Intel Xeon).", "Together these used 15 vCPU-minutes.", "Of these, the runs added for a study of the band edges with spin–orbit coupling (methods run: r²SCAN, r²SCAN+SOC) used 10 vCPU-minutes.", "A calculation may also rest on runs that weren't added for it."]}}